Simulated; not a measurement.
{"property": "adsorption energy", "adsorbate": "AlHMe2", "adsorbate_name": "hydridodimethylaluminium", "adsorbate_formula": "C2H7Al", "surface": "bare monoclinic ZrO₂(-111)", "series": ["Adsorption of compounds of Al on bare monoclinic ZrO₂(-111), changing the ligands", "Adsorption of AlHMe2 on bare oxides, changing the oxide"], "definition": "The energy of the slab with one adsorbate, less those of the relaxed clean slab and the free adsorbate, so that a negative one means binding. It has no zero-point, thermal or spin–orbit term.", "method": "Plane-wave PAW DFT, with a dipole correction and Gaussian smearing of 0.01 eV, extrapolated to none. r²SCAN+rVV10 relaxed the slabs at a cutoff of 570 eV with the Γ point. rev-vdW-DF2, RPBE-D3, HSE06-D3 and ωB97M-V are self-consistent single points on those structures, at 510 eV (570 for ωB97M-V). D3 is the dftd3 library's, with zero damping for RPBE and Becke–Johnson damping for HSE06. The free adsorbate is in a box, at Γ, relaxed from a conformer that the learned potential OrbMol chose. The DFT code's cutoffs are the middle of a smooth edge, and its single points have its search for lower electronic states. The slab's runs have no spin, and that with the adsorbate was tested for a magnetic state.", "slab": "The slab was cut from the bulk crystal, with 3 trilayers, of which the lowest is held. Its back is bare and relaxed. Its cell has 72 O and 36 Zr, and one adsorbate on one side, which is 0.75 per nm².", "search": "The learned potential PET-MAD with D3 proposed poses from 80 starts and 48 further moves. DFT took a few steps in 10 trials, and went on to relax 5. The search was for the whole molecule, and didn't look for its reactions, whose products may lie much lower. Starts were put in contact, so a barrier may lie between the gas and a structure here.", "known_errors": "Against 25 measured energies of small molecules on bare MgO, TiO₂ and ZnO, r²SCAN+rVV10 passed our check. It missed them by 0.12 eV on average (20% of their mean), always binding too strongly, and changes between like cases by 0.08 eV (23%). The other methods' errors in the energies were 9% in rev-vdW-DF2, 17% in RPBE-D3, 24% in HSE06-D3 and 19% in ωB97M-V. None of those adsorbates had Al, so this case counts as unchecked. In 76 adsorptions of molecules on silicon and, less often, its oxide and nitride, mostly weak ones, the mean differences from our values corrected to CCSD(T) were 8% (0.05 eV) for r²SCAN+rVV10, 10% for rev-vdW-DF2, 12% for ωB97M-V, 15% for RPBE-D3 and 17% for HSE06-D3. In 70 random cases, two searches that were at least as thorough as this one differed by over 0.05 eV in five (by up to 1.2 eV, or about 50%), and in a sixth only one of them found a minimum with the molecule whole. So a lower structure is missed in a few per cent or more. In 25 cases, 1.3 to 2 times the area moved the energy by 0.02 eV on average (1%), and 0.19 at most. In 27 cases on nine crystalline faces, a slab half as thick again moved it by 0.01 eV on average (1%) and 0.08 at most, but on rutile TiO₂(110) the thickness moved it by up to 0.3 eV (12%).", "notes": ["The energies count from a single molecule, but its vapour can be largely dimers or larger clusters, from which it would bind less strongly."], "adsorption_energy_eV": {"r²SCAN+rVV10": -2.68, "rev-vdW-DF2": -2.33, "RPBE-D3": -2.21, "HSE06-D3": -2.83, "ωB97M-V": -2.71}, "agreement": "The 5 functionals agree on the sign. They span 0.62 eV, or 23% of r²SCAN+rVV10's value.", "log10_of_the_desorption_rate_per_s": {"about": "Only an estimate, which takes the binding energy for the barrier. Its prefactor of 1e16 per second is assumed, and could be off by two or three powers of ten. Each 0.1 eV of error in the energy is about another, and r²SCAN+rVV10 mostly binds too strongly, so the true rate is probably higher, and may lie outside the range. A reaction may come first.", "150 °C": {"r²SCAN+rVV10": -16, "range_over_the_functionals": [-18, -10]}, "300 °C": {"r²SCAN+rVV10": -8, "range_over_the_functionals": [-9, -3]}}, "in_r²SCAN+rVV10": {"geometry": {"about": "A bond here is a distance within 0.4 Å of the sum of two covalent radii, or 0.3 Å with H.", "binding": "Its Al is bonded to 1 O of the surface; 1 of its H is bonded to 1 Zr of the surface.", "bonds_to_the_surface": {"adsorbate Al (which had bonds to 2 C and 1 H) to surface O (which had bonds to 2 Zr)": {"ang": [1.79], "bond_index_ICOBI": [0.57]}, "adsorbate H (which had bonds to 1 Al) to surface Zr (which had bonds to 6 O)": {"ang": [2.07], "bond_index_ICOBI": [0.3]}}, "height_of_its_lowest_Al_over_the_outermost_O_ang": 1.37, "its_most_changed_bonds_free_and_adsorbed_ang": {"Al–H": [[1.591, 1.712]], "Al–C": [[1.948, 1.999], [1.948, 1.954]]}, "angles_free_and_adsorbed_deg": {"at its bonded Al": [[118.6, 119.0, 122.4], [106.0, 109.0, 118.6]]}, "largest_move_in_the_slab_but_for_H_ang": {"O": 0.32}, "shortest_distance_to_its_periodic_images_ang": 7.19}, "parts_of_the_energy_eV": {"straining_the_slab": 0.69, "straining_the_adsorbate": 0.77, "joining_the_two_in_those_shapes": -4.14}, "rVV10's_term_within_the_whole_eV": -0.33, "bader_charges_e": {"net_on_the_adsorbate's_atoms": 0.13, "at_its_closest_bonds_before_and_after": {"adsorbate Al (which had bonds to 2 C and 1 H)": [2.32, 2.42], "surface O (which had bonds to 2 Zr)": [-1.21, -1.47], "adsorbate H (which had bonds to 1 Al)": [-0.77, -0.73], "surface Zr (which had bonds to 6 O)": [2.65, 2.63]}}, "dipole_of_the_free_adsorbate_debye": 0.69, "shift_of_the_vacuum_level_on_adsorption_eV": 0.21, "other_relaxed_structures": [{"binding": "Its Al is bonded to 1 O of the surface; 2 of its H are each bonded to 1 Zr of the surface; 1 of its C is bonded to 1 Zr of the surface.", "closest_bonds": ["adsorbate Al (which had bonds to 2 C and 1 H) to surface O (which had bonds to 2 Zr), 1.81 Å", "adsorbate H (which had bonds to 1 Al) to surface Zr (which had bonds to 6 O), 2.24 Å"], "energy_from_the_same_zero_eV": -2.58}, {"binding": "It is split into C2H6Al (bonded to the surface's O) and H (bonded to the surface's O). Within the adsorbate 1 Al–H bond opened. Within the slab 1 Zr–O bond opened.", "energy_from_the_same_zero_eV": -0.26}], "structure": {"about": "In Å, from the slab's nearest atom, with z along the outward normal.", "cell_ang": [[11.97, 0.0, 0.0], [-4.981, 11.115, 0.0], [0.0, 0.0, 30.0]], "adsorbate": ["Al 0.44 1.08 1.36", "H 1.26 2.39 0.63", "C 1.69 0.32 2.66", "H 2.64 0.02 2.20", "H 1.27 -0.58 3.13", "H 1.93 1.03 3.46", "C -1.35 1.70 2.00", "H -1.35 1.40 3.05", "H -1.52 2.78 1.99", "H -2.27 1.26 1.61"], "nearest_atoms_of_the_slab": ["O 0.00 0.00 0.00", "Zr 1.55 2.98 -1.34", "O -0.48 2.41 -1.24", "O 3.55 2.57 -0.63", "O -2.84 2.71 -0.50", "Zr -1.73 0.81 -0.93", "O 2.83 -1.03 -0.48", "O 1.98 0.99 -1.96", "O 0.40 4.77 -1.05", "O -2.89 -1.10 -0.52", "Zr -1.63 4.23 -1.21", "Zr 1.01 -0.98 -1.53", "Zr 4.04 0.54 -1.17", "O 2.73 4.56 -2.12"]}}, "orbital_levels_from_the_vacuum_eV": {"about": "A thin slab's edges differ from a thick crystal's, and may be those of either face. An empty level within 1.2 eV of the vacuum is left out.", "r²SCAN+rVV10": {"clean_slab_over_the_whole_zone": {"highest_filled": -6.85, "lowest_empty": -2.74}, "free_adsorbate": {"highest_filled": -6.74, "lowest_empty": -1.21}, "with_the_adsorbate_on_the_mesh": {"highest_filled": -6.52, "lowest_empty": -2.92, "shares_of_those_on_the_adsorbate": [0.9, 0.0]}}, "HSE06": {"clean_slab_over_the_whole_zone": {"highest_filled": -7.54, "lowest_empty": -2.34}, "free_adsorbate": {"highest_filled": -7.38, "lowest_empty": -1.21}, "with_the_adsorbate_on_the_mesh": {"highest_filled": -7.12, "lowest_empty": -2.53, "shares_of_those_on_the_adsorbate": [0.9, 0.0]}}}, "runs_below": "They are those on the slab with its adsorbate, and any that ran out of memory. The references' had like inputs, and are left out with their warnings. The first steps were stopped after six on purpose, which the DFT code can call a failure.", "run_times": ["search for poses with the learned potential PET-MAD-S 1.6.0 and D3 (118 atoms): 889 s on 16 vCPUs (AMD EPYC).", "r²SCAN+rVV10 first steps from several poses in the DFT code, 3 runs (118 atoms): 278 to 538 s each on 8 vCPUs (AMD EPYC, Intel Xeon).", "r²SCAN+rVV10 relaxation, 5 runs (118 atoms): 40 to 994 s each on 8 vCPUs (AMD EPYC, Intel Xeon).", "run in the DFT code that needed more memory, 5 runs: 177 to 986 s each on 8 vCPUs (AMD EPYC, Intel Xeon).", "r²SCAN+rVV10 single point, 4 runs (118 atoms): 93 to 276 s each on 16 vCPUs (AMD EPYC).", "rev-vdW-DF2 and RPBE single points (118 atoms): 46 s on 8 vCPUs (AMD EPYC).", "HSE06 single point (118 atoms): 996 s on 8 vCPUs (Intel Xeon).", "ωB97M-V single point (118 atoms): 4,639 s on 16 vCPUs (Intel Xeon)."]}